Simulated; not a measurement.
{"formula": "AgGaO2", "space_group": "I-42d", "property": "band gap", "method": {"name": "HSE06, without phonons or spin–orbit coupling, but for the values that name the coupling", "program": "dft", "known_error": "In our tests on 80 compounds of Cu or Ag, HSE06 missed the measured gap by 0.35 eV on average, and was usually too narrow."}, "notes": ["HSE06's band edges were sought on its k-mesh, at points where the ground state's bands lie at or near their edges, and where its own levels pointed to a narrower gap. So a place that symmetry doesn't fix is usually taken from those bands, and is only rough.", "Coordinates of k are in the reciprocal axes of the conventional cell."], "caution": "The crystal's structure or ground state is in some doubt; see the notes after the results.", "structure": {"cell": {"a": 5.113, "c": 8.275}, "sites": [["Ag", "4a", 0, 0, 0], ["Ga", "4b", 0, 0, 0.5], ["O", "8d", 0.3373, 0.25, 0.125]], "relaxed_in": "r²SCAN", "starting_structure": "a calculated one from the Open Quantum Materials Database"}, "values": {"band_gap_eV": 1.61, "gap_type": "indirect", "valence_top_at": "near k = (0.5, 0, 0)", "conduction_bottom_at": "Γ", "least_direct_gap_eV": 1.75, "least_direct_gap_at": "Γ", "band_gap_with_spin_orbit_eV": 1.56}, "measured": ["Measured on AgGaO2 (β, cristobalite type): band gap 2.18 eV.", "Measured on AgGaO2 (β, Pna21): band gap 2.1 eV.", "Measured on GaAgO2 (Pna21): band gap 2.19 eV (powder).", "Measured on AgGaO2 (α, delafossite, R-3m): band gap 2.38 eV.", "Measured on AgGaO2 (Pna21): band gap 2.2 eV (powder).", "Measured on AgGaO2 (R-3m): optical gap 2.4 eV (powder, optical onset)."], "ground_state": {"method": "r²SCAN", "program": "dft", "energy_above_hull_meV_per_atom": 88, "band_gap_eV": 0.45, "magnetic_order": "none"}, "notes_on_the_results": {"notes": ["The gap with spin–orbit coupling is HSE06's, less the 0.05 eV that the coupling takes from the gap in r²SCAN on this structure.", "The remaining notes are on the crystal's structure and ground state.", "The crystal lies 88 meV per atom above another structure of this formula, one from the Materials Project in space group P6_3/mmc."]}, "run_times": {"this_property": ["HSE06 single point with band energies (8 atoms, 128 k-points, bands at 1 k-point): 34 s on 16 vCPUs (AMD EPYC).", "r²SCAN+SOC single point with band energies (8 atoms, 128 k-points, with a search for the band edges over many further k-points): 18 s on 16 vCPUs (AMD EPYC).", "Together these used 14 vCPU-minutes.", "Of these, the runs added for a study of the band edges with spin–orbit coupling (methods run: r²SCAN+SOC) used 4.8 vCPU-minutes.", "A calculation may also rest on runs that weren't added for it."]}}